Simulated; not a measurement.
{"material": "amorphous Hf₇₃Ba₂₇ oxynitride with 49% N", "family": "amorphous high-κ oxides", "design": {"base": "Hf", "second": "Ba", "second_percent": 27, "third": null, "third_percent": 0, "fourth": null, "fourth_percent": 0, "nitrogen": 49}, "nominal_atomic_percent": {"Ba": 11.3, "Hf": 30.55, "N": 28.49, "O": 29.66}, "method": "The learned potential PET-MAD-S 1.6 cooled 6 melts of about 98 atoms (starting temperature 4500 K) at 99 to 300 K/ps, with its pressure corrected to DFT's, to 45% of their starting temperature, and then to 300 K in a few ps. r²SCAN+rVV10 then relaxed each glass's atoms and volume at 0 K. Springs kept the hot anions from pairing. So fast a quench leaves more disorder than a real glass has, and the composition may really crystallise or unmix. VASP then calculated the cells in r²SCAN+rVV10 at one k-point, without spin. A cell counts as relaxed if no force is over 0.15 eV/Å. A learned potential proposes how the ions follow a strain or a field, and directions in which it slides are pinned. That can leave one cell's modulus a fifth too high. The moduli are Voigt's averages, an upper bound. Neighbours are counted within 1.32 times the cation's usual distance to its three nearest anions, and their means are over the cations. The mean bond length averages each kind of bond's median. The formation energy is from the elements' crystals and molecules, whose runs had their own cutoff and k-meshes, with no correction. The electrons' responses are plain r²SCAN's. The spectrum is of independent electrons on a finer mesh, with the empty bands raised by HSE06's shift. Tauc's line is fitted where α is 30,000 to 200,000 per cm, and no gap is given where it ends well below the cells' lowest transitions. The index is at 633 nm, from ε∞ in a finite field, with that spectrum's dispersion.", "check_against_measurements": {"summary": "Against measurements on dense films and bulk glasses of oxides and oxynitrides, this method's mean error, and its root-mean-square error in a change, were: density 1% low and 5% (45 cases); Young's modulus 18% low and 21% (29 cases); index 1% high and 3% (34 cases); dielectric constant κ 3% low and 37% (76 cases); Tauc gap 13% low and 23% (31 cases, and 1 with no value). Over amorphous materials of all sorts, they were 1% high and 2% for 50 bond lengths, and 1% high and 13% for 53 coordination numbers. No formation energy or thermal conductivity was compared.", "properties": {"density": {"bar": "met", "least_change_taken_as_resolved": "12%"}, "Young's modulus": {"bar": "missed, with an error in a change of 21% (23% among films), against a bar of 11% and 64% for predicting no change", "least_change_taken_as_resolved": "26%"}, "refractive index": {"bar": "missed, with an error in a change of 4.1% among films, against a bar of 3.5% and 19% for predicting no change", "least_change_taken_as_resolved": "7%"}, "dielectric constant κ": {"bar": "missed, with an error in a change of 37% (45% among films), against a bar of 15% and 90% for predicting no change", "least_change_taken_as_resolved": "57%"}, "Tauc gap": {"bar": "missed, with an error in a change of 23%, against a bar of 9% and 39% for predicting no change", "least_change_taken_as_resolved": "26%"}, "mean bond length": {"bar": "missed, with an error in a change of 2.7% among films, against a bar of 2% and 22% for predicting no change", "least_change_taken_as_resolved": "4%"}, "mean coordination number": {"bar": "missed, with an error in a change of 13% (15% among films), against a bar of 10% and 69% for predicting no change", "least_change_taken_as_resolved": "17%"}}}, "density_g_per_cm3": {"mean": 8.202, "standard_error": 0.05, "cells": 6}, "youngs_modulus_gpa": {"mean": 99.069, "standard_error": 3.669, "cells": 6}, "refractive_index": {"mean": 2.311, "standard_error": 0.011, "cells": 4}, "static_dielectric_constant": {"mean": 20.667, "standard_error": 0.777, "cells": 4}, "tauc_gap_ev": {"mean": 2.951, "standard_error": 0.076, "cells": 4}, "mean_coordination": {"mean": 5.692, "standard_error": 0.048, "cells": 6}, "mean_bond_length_angstrom": {"mean": 2.332, "standard_error": 0.003, "cells": 6}, "formation_energy_ev_per_atom": {"mean": -2.576, "standard_error": 0.008, "cells": 6}, "reuss_lower_bound_on_youngs_modulus_gpa": 87.797, "neighbours": {"Ba": {"N": {"number": 2.567, "median_distance_angstrom": 2.92}, "O": {"number": 4.149, "median_distance_angstrom": 2.717}}, "Hf": {"N": {"number": 3.067, "median_distance_angstrom": 2.129}, "O": {"number": 2.244, "median_distance_angstrom": 2.094}}, "N": {"Ba": {"number": 1.024, "median_distance_angstrom": 2.92}, "Hf": {"number": 3.286, "median_distance_angstrom": 2.129}}, "O": {"Ba": {"number": 1.589, "median_distance_angstrom": 2.717}, "Hf": {"number": 2.309, "median_distance_angstrom": 2.094}}}, "spectrum": {"note": "Near and below the gap it includes the defect states that so fast a quench leaves.", "photon_energy_ev": [2.0, 2.5, 3.0, 3.5, 4.0, 4.5, 5.0, 5.5, 6.0], "epsilon_2": [0.0, 0.0, 0.018, 0.438, 1.413, 2.369, 3.612, 4.294, 4.781]}, "notes_on_the_results": {"remarks": ["1 of the 6 melts showed Bragg peaks at first, and ended amorphous only when cooled again, faster.", "HSE06's highest filled and lowest empty levels at Γ, which may be a defect's, lie 3.23, 3.00, 3.03, 3.34 eV apart in the cells. It puts the six levels on each side of the gap 0.75 eV further apart, on average, than r²SCAN does.", "Tauc's line is fitted to the cells' mean r²SCAN spectrum of independent electrons, raised by that much, where α is 30,000 to 200,000 cm⁻¹. α first reaches 10,000 cm⁻¹ at 3.30 eV and 100,000 cm⁻¹ at 3.95 eV.", "The cells' own indices are 2.329, 2.325, 2.311, 2.280, and those cells' mean density is 8.276 g/cm³."]}, "run_times": ["melt and quench on the learned potential PET-MAD-S 1.6 (with VASP's single points, to correct its pressure), 6 runs (98 to 100 atoms): 4,563 to 8,971 s each on 4 vCPUs (AMD EPYC, Intel Xeon).", "r²SCAN+rVV10 relaxation in VASP, 6 runs (98 to 100 atoms): 1,111 to 3,309 s each on 16 vCPUs (AMD EPYC, Intel Xeon).", "r²SCAN response to a field in VASP, 4 runs (98 atoms): 2,046 to 3,546 s each on 16 vCPUs (AMD EPYC, Intel Xeon).", "r²SCAN+rVV10 force constants in VASP, 4 runs (98 atoms): 801 to 1,395 s each on 16 vCPUs (AMD EPYC, Intel Xeon).", "r²SCAN+rVV10 elastic constants in VASP, 6 runs (98 to 100 atoms): 1,265 to 2,024 s each on 16 vCPUs (AMD EPYC, Intel Xeon).", "HSE06 levels in VASP, 4 runs (98 atoms): 347 to 418 s each on 16 vCPUs (AMD EPYC, Intel Xeon).", "r²SCAN optical spectrum in VASP, 4 runs (98 atoms): 745 to 1,287 s each on 16 vCPUs (AMD EPYC, Intel Xeon)."]}